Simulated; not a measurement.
{"film": "amorphous In–Ga oxide (In:Ga = 2:1)", "defect": "one added O", "series": "Added O atoms in amorphous In–Ga oxide (In:Ga = 2:1), from site to site", "method": "Plane-wave PAW DFT in our DFT code, at the one k-point (¼, ¼, ¼) and at the film's own fixed lattice. r²SCAN found the structures, with the middle of a smooth cutoff at 330 eV in the searches and then at 540 eV. HSE06, DD-PBE0 and HISS are single points at those structures, at 510 eV. DD-PBE0 has 1/ε∞ = 0.259 of exact exchange, by the film's calculated ε∞, and HISS is a double range-separated hybrid. An even number of electrons was relaxed without spin, and then tested for a lower magnetic state in r²SCAN, but in the hybrids only at a peroxide's saddles with a narrow gap. \"HSE06, relaxed\" is no single point, but has each structure converged again in HSE06. At each charge DFT relaxed starting structures about the site. Where a first round of those gave a form of the wanted sort, with an even number of electrons, a learned potential proposed more. The lowest form of that sort was taken, which needn't be the lowest in the cell. Where hops were searched, it then settled, step by step, into any lower minimum that it reaches with its charge kept, either over less than 0.2 eV or, if that minimum is no hop away, by a way no higher than its lowest hop. The film wasn't annealed about it. At −2 the added O is an oxide ion like the rest, and is taken to be the one that is left over when all O are matched to the perfect film's sites by the least movement. At 0 two O are bonded, as a peroxide. The first starts lay within about 3.5 Å of the chosen O, and were followed wherever they relaxed to. The charge −1, which has one hole within 4.2 Å of the added O, was searched from their forms. A single hole counts as trapped if two atoms have at least 0.45 of its spin in r²SCAN, by Hirshfeld's moments. r²SCAN tends to spread a hole, and to distort the film too little about it. It may find none where a hybrid would, and the hybrids' single points may bind one too weakly. That, or a missed form, would make the correlation energy U too low. So a hole was also relaxed in HSE06 directly, with the metals pushed back from one O near the defect, and the spin set there. It began from r²SCAN's lowest minimum, or from the form with no hole, and r²SCAN's starts may include its result. In \"HSE06, relaxed\", levels and comparisons between sites take the lower of the two forms, unless that hole went over 4.2 Å away. Where it's over 0.1 eV the lower, those comparisons leave out the other methods' values that involve this charge, as a film's means always do. They leave out those values in every method where HSE06's hole didn't stay at the defect, and r²SCAN's lies over 0.2 eV above one that spread or went elsewhere. A formation energy has the Fermi level at the same method's conduction edge, counts O from ½O₂ at rest, and has Kumagai and Oba's correction for a charge's images. A level (q/q′) is the Fermi level at which those charges' lowest forms tie. Unless they say otherwise, levels are counted from the same method's conduction edge in the perfect cell, with its atoms at rest, so a positive one is in the band. The valence edge is that cell's highest filled level, and a level under it means that the holes would rather be in the band. Two charges' forms may lie at different places, and what is calculated from both then includes the energy of that move. The edges are from a 2×2×2 mesh through Γ. Electrons that spread over more than a quarter of the atoms are the band's, and give no value. Atoms' charges and spins, lengths and harmonic wavenumbers are r²SCAN's, the last with all but the defect's own atoms held. A free energy adds the ideal gases, those atoms' modes and an O₂'s spin states, less the chosen O's three modes for each O of the film that those atoms include or replace, and no other change in the film's vibrations or edges. To see whether the glass itself had relaxed, each of r²SCAN's forms was undone and relaxed, which can miss a gain. A form one hop away wasn't, and may include one. It's the end of a hop that was recorded, and others may end lower. In, Ga and Zn count as bonded to O, F or N within 2.65, 2.35 and 2.5 Å, and to Cl within 0.35 more. Two anions are bonded within 2.1 Å, or 2.3 with Cl. A metal's count of O leaves out an added O₂. Its bond to O is broken or made if it passes that length by 0.15 Å on both sides. Coordinates are in Å from the middle of the defect's anions, or from the O that has most of a lone hole, as are a form's distances to the chosen site and to other forms. The film's change leaves out any atom that is added or taken out, with its bonds.", "film's_making": "The film is modelled by 8 cubic, periodic and stoichiometric cells of 180 atoms, with no surface and no hydrogen of their own. A learned potential cooled each from a melt, at 10 K/ps from 1,900 to 700 K, at no pressure. r²SCAN relaxed the cells to zero pressure, though a cube keeps a shear stress of about 1 GPa, and aged them: it put a vacancy (neutral, and +2) or a proton at each O, or a hydride beside each metal atom, relaxed, undid that and relaxed again, and kept any form that was over 0.04 eV lower with no O–O or metal–metal bond. A wider search can still find lower ones. A sputtered or ALD film isn't made so, and its structure may differ.", "known_errors": "At 30 sites of ten such defects in three compositions, r²SCAN's search was repeated with up to twice the starts and other random shakes. Of their 55 forms, 51 kept their energy within 0.05 eV. The other four differed by 0.3 to 0.5 eV (20 to 35% of r²SCAN's mean gap), two each way, so a search can miss a lower form. In cells four times as large, relaxed again in r²SCAN at the lower cutoff and with no new search, 55 formation energies moved by 0.13 eV, and 39 levels by 0.12 (root mean squares; both about 9% of that gap). Those of charged added O, of two holes and of two trapped electrons moved by up to 0.5. At the same structures, 16 r²SCAN levels differed in VASP by 0.04 eV, and 47 formation energies by 0.08 (root mean squares; 3 and 6% of that gap). From each method's conduction edge, 27 two-electron levels of added O, and of N, F or Cl in an O's place, lay on average 0.60 eV higher in r²SCAN than in the RPA with G₀W₀'s edge, and 0.42 higher in HSE06 (20 and 14% of G₀W₀'s gap). DD-PBE0's and HISS's differed from the RPA's by 2 and 4% of it (root mean squares).", "lab_check": "No energy or level of this defect in an amorphous film was compared with a measurement, so those and their trends with composition are unchecked. We found no sound measured energy of a peroxide of In, Ga or Zn. In crystals, the enthalpies of making Li₂O₂, SrO₂ and BaO₂ from their metals' oxides and O₂ were compared with measured ones, at 298 K and with r²SCAN's harmonic modes. HSE06's were too high by 0.29 eV for each added O (a root mean square; 49% of their size), which misses our bar of 0.2 eV, DD-PBE0's by 49%, HISS's by 41% and r²SCAN's by 27%. HSE06's changes between metals were off by 17% of the measured changes, within our bar of 50%. HSE06's gap of amorphous InGaZnO₄ is 21% under measured ones, and DD-PBE0's and HISS's are 8 to 9% over.", "cell": {"atoms": "In48 Ga24 O108", "side_Å": 13.15, "film's_density_g/cm³": 6.44}, "site": "cell 2, site 149, an O that was chosen at random, apart from its cell's others", "cell's_gap_eV": {"r²SCAN": 1.54, "HSE06": 2.53, "DD-PBE0": 3.31, "HISS": 3.49, "HSE06, relaxed": 2.58}, "calculated_static_permittivity_in_the_correction": 14.8, "charges": [{"charge": "0", "starting_structures": "48", "it_is": "a peroxide ion", "bonds": ["O–O at 1.466 Å"], "its_anions": [{"atom": "O", "its_metals_(and_how_many_O_each_has)": "In at 2.12 Å (6 O), In at 2.19 Å (6 O)", "Bader_charge_e": -0.68}, {"atom": "O", "its_metals_(and_how_many_O_each_has)": "In at 2.22 Å (6 O), In at 2.25 Å (6 O), In at 2.35 Å (7 O)", "Bader_charge_e": -0.72}], "from_the_chosen_site_Å": 3.14, "film's_change": {"furthest_move": "O by 0.51 Å", "move_over_0.5_Å": "1 O", "bonds_broken": "2 In–O"}, "atoms_within_3.5_Å_xyz": "O 0.20 0.27 -0.65; O -0.20 -0.27 0.65; In -1.38 1.74 -1.06; In 1.79 1.64 -0.38; In -1.48 -1.96 -0.11; In 1.34 -1.51 1.66; O -2.31 -0.32 -1.22; In -0.70 1.37 2.26; O 0.73 2.53 1.18; O 2.88 0.12 0.97; O -2.47 1.72 0.68; O -0.25 -2.88 1.47; O 2.20 -2.44 -0.17; O 0.63 -0.29 3.25; O 0.45 2.84 -1.69; O 2.75 0.60 -1.91", "its_own_atoms'_wavenumbers_cm⁻¹": [933, 503, 393, 374, 338, 223], "formation_energy_eV": {"r²SCAN": 0.71, "HSE06": 0.86, "DD-PBE0": 0.85, "HISS": 0.72, "HSE06, relaxed": 0.86}, "to_add_for_a_free_energy_eV": {"against": "0.2 bar of O₂"}}, {"charge": "−1", "starting_structures": "9, of which 3 trapped their charge on other atoms", "its_anions": [{"atom": "O", "its_metals_(and_how_many_O_each_has)": "Ga at 1.99 Å (5 O), In at 2.15 Å (6 O), In at 2.22 Å (7 O), In at 2.30 Å (6 O)", "Bader_charge_e": -1.1, "spin": 0.34}], "atoms_with_at_least_0.1_of_the_hole's_spin": [{"atom": "O", "its_metals_(and_how_many_O_each_has)": "Ga at 1.96 Å (5 O), In at 2.16 Å (6 O), In at 2.21 Å (7 O), In at 2.57 Å (7 O)", "Bader_charge_e": -1.04, "spin": 0.44, "is_the_defect's_own_atom": false}, {"atom": "O", "its_metals_(and_how_many_O_each_has)": "Ga at 1.99 Å (5 O), In at 2.15 Å (6 O), In at 2.22 Å (7 O), In at 2.30 Å (6 O)", "Bader_charge_e": -1.1, "spin": 0.34, "from_the_first_Å": 2.15, "is_the_defect's_own_atom": true}], "from_the_chosen_site_Å": 7.02, "film's_change": {"furthest_move": "O by 0.77 Å", "move_over_0.5_Å": "1 O, 1 Ga and 1 In", "bonds_broken": "2 In–O and 1 Ga–O", "bonds_made": "2 In–O and 1 Ga–O"}, "atoms_within_3.5_Å_xyz": "O 0.00 0.00 0.00; Ga 1.04 0.17 1.70; O 0.61 1.88 0.84; In -1.23 -1.76 0.00; In -1.18 1.61 -0.98; In 1.79 -0.56 -1.33; O -0.40 0.40 -2.54; O 0.90 -2.40 -0.65; O 2.57 -0.47 0.75; O 0.63 -1.52 2.32; O -2.19 -0.83 1.71; O -2.75 -0.50 -1.15; O -2.23 2.14 0.84; O 2.26 1.22 -2.24", "formation_energy_eV": {"r²SCAN": 0.5, "HSE06": 0.82, "DD-PBE0": 0.47, "HISS": 0.42, "HSE06, relaxed": 0.77}, "of_which_the_images'_correction_in_r²SCAN_eV": 0.07, "the_hole_as_it_relaxed_in_HSE06_directly,_with_that_method's_lengths_and_spins": {"its_anions": [{"atom": "O", "its_metals_(and_how_many_O_each_has)": "Ga at 2.01 Å (5 O), In at 2.18 Å (6 O), In at 2.23 Å (6 O), In at 2.32 Å (6 O)", "spin": 0.38}], "atoms_with_at_least_0.1_of_the_hole's_spin": [{"atom": "O", "its_metals_(and_how_many_O_each_has)": "Ga at 1.95 Å (5 O), In at 2.17 Å (6 O), In at 2.21 Å (7 O), In at 2.63 Å (6 O)", "spin": 0.48, "is_the_defect's_own_atom": false}, {"atom": "O", "its_metals_(and_how_many_O_each_has)": "Ga at 2.01 Å (5 O), In at 2.18 Å (6 O), In at 2.23 Å (6 O), In at 2.32 Å (6 O)", "spin": 0.38, "from_the_first_Å": 2.11, "is_the_defect's_own_atom": true}], "from_the_chosen_site_Å": 6.98, "from_the_other_charges'_forms_Å": {"0": 8.2, "−2": 0.2}, "film's_change": {"furthest_move": "O by 0.77 Å", "move_over_0.5_Å": "1 O, 1 Ga and 1 In", "bonds_broken": "2 In–O and 1 Ga–O", "bonds_made": "2 In–O and 1 Ga–O"}, "formation_energy_eV": {"HSE06, relaxed": 0.77}}}, {"charge": "−2", "starting_structures": "39", "it_is": "an oxide ion", "its_anions": [{"atom": "O", "its_metals_(and_how_many_O_each_has)": "Ga at 1.96 Å (5 O), In at 2.05 Å (6 O), In at 2.16 Å (6 O), In at 2.26 Å (7 O)", "Bader_charge_e": -1.28}], "from_the_chosen_site_Å": 7.15, "film's_change": {"furthest_move": "O by 0.91 Å", "move_over_0.5_Å": "2 O, 1 In and 1 Ga", "bonds_broken": "3 In–O and 1 Ga–O", "bonds_made": "4 In–O and 1 Ga–O"}, "atoms_within_3.5_Å_xyz": "O 0.00 0.00 0.00; Ga 1.04 0.35 1.62; In -1.20 -1.66 0.00; In -0.96 1.74 -0.85; In 1.77 -0.46 -1.32; O 0.74 2.12 0.91; O -0.33 0.52 -2.52; O 1.03 -2.38 -0.67; O 2.61 -0.35 0.73; O 0.71 -1.36 2.33; O -2.17 -0.72 1.71; O -2.76 -0.40 -1.17; O -2.15 2.27 0.89", "its_own_atoms'_wavenumbers_cm⁻¹": [617, 518, 386], "highest_filled_Kohn–Sham_level,_where_it's_over_the_valence_edge_and_lies_at_the_defect,_from_the_conduction_edge_eV": {"r²SCAN": -1.1, "HSE06": -2.07, "DD-PBE0": -2.85, "HISS": -3.01, "HSE06, relaxed": -2.14}, "formation_energy_eV": {"r²SCAN": -0.56, "HSE06": -0.63, "DD-PBE0": -1.33, "HISS": -1.63, "HSE06, relaxed": -0.71}, "of_which_the_images'_correction_in_r²SCAN_eV": 0.34, "to_add_for_a_free_energy_eV": {"against": "0.2 bar of O₂", "100 °C": 0.41}}], "between_the_charges'_forms_in_r²SCAN_Å": {"0 and −1": 8.2, "0 and −2": 8.2, "−1 and −2": 0.1}, "levels_from_the_conduction_edge_eV": {"(0/−2)": {"r²SCAN": -0.64, "HSE06": -0.74, "DD-PBE0": -1.09, "HISS": -1.18, "HSE06, relaxed": -0.79}, "(0/−1)": {"r²SCAN": -0.21, "HSE06": -0.04, "DD-PBE0": -0.37, "HISS": -0.3, "HSE06, relaxed": -0.09}, "(−1/−2)": {"r²SCAN": -1.06, "HSE06": -1.44, "DD-PBE0": -1.8, "HISS": -2.05, "HSE06, relaxed": -1.48}}, "those_levels_over_the_valence_edge_eV": {"(0/−2)": {"r²SCAN": 0.9, "HSE06": 1.79, "DD-PBE0": 2.23, "HISS": 2.32, "HSE06, relaxed": 1.8}, "(0/−1)": {"r²SCAN": 1.32, "HSE06": 2.49, "DD-PBE0": 2.94, "HISS": 3.19, "HSE06, relaxed": 2.49}, "(−1/−2)": {"r²SCAN": 0.47, "HSE06": 1.09, "DD-PBE0": 1.51, "HISS": 1.44, "HSE06, relaxed": 1.1}}, "correlation_energy_U,_the_second_electron's_level_less_the_first's_eV": {"r²SCAN": -0.85, "HSE06": -1.4, "DD-PBE0": -1.43, "HISS": -1.75, "HSE06, relaxed": -1.39}, "stablest_of_these_charges_at_the_conduction_edge,_before_any_hop": {"r²SCAN": "−2", "HSE06": "−2", "DD-PBE0": "−2", "HISS": "−2", "HSE06, relaxed": "−2"}, "those_methods_agree_on_it": true, "note_on_the_runs": "A run of rough relaxations has up to four, with the time of all and the steps of the longest.", "run_times": ["rough r²SCAN relaxations of a search, in our DFT code, 36 runs (180 to 181 atoms): 114 to 3,391 s each on 4 vCPUs (AMD EPYC, Intel Xeon).", "relaxations with a learned potential, and not DFT, 2 runs (181 atoms): 6 to 7 s each on one shared H100.", "r²SCAN relaxation and single point, in our DFT code, 6 runs (180 to 181 atoms): 220 to 921 s each on 8 vCPUs (AMD EPYC, Intel Xeon).", "single points in HSE06, DD-PBE0, HISS, with the search for lower states, in our DFT code, 3 runs (181 atoms): 62 to 130 s each on one H100.", "HSE06 relaxation and single point, in our DFT code, 4 runs (181 atoms): 25 to 58 s each on one H100.", "r²SCAN force constants by finite differences, in our DFT code, 3 runs (180 to 181 atoms): 311 to 1,226 s each on 8 vCPUs (Intel Xeon).", "the molecule O₂ in each method, in our DFT code (2 atoms): 82 s on one H200.", "rough r²SCAN relaxations of a search, in our DFT code (180 atoms): 46 s on 8 vCPUs (AMD EPYC).", "single points in HSE06, DD-PBE0, HISS, with the search for lower states, in our DFT code (180 atoms): 37 s on one H200.", "HSE06 relaxation and single point, in our DFT code (180 atoms): 24 s on one H200.", "single points in r²SCAN, HSE06, DD-PBE0, HISS, with the search for lower states, in our DFT code (180 atoms): 130 s on one H200.", "single points in HSE06, with the search for lower states, in our DFT code (180 atoms): 37 s on one H200."]}